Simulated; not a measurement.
{"formula": "Ti2Nb4Ge3C3", "space_group": "C2/c", "property": "Bader charges", "method": {"name": "r²SCAN, with Bader's analysis of the density", "program": "our DFT code", "known_error": "In our tests on over 100 crystals, our DFT code's and VASP's mean charges of an element differed by 0.01 e in the median, and by about 0.3 e at most, in perchlorates, where our DFT code's match a calculation with all the electrons."}, "notes": ["A Bader charge is not an oxidation state: in a salt it's usually smaller, and in an alloy it also counts how the atoms share the space.", "Our own script averages the atoms' charges, and gives any maximum of the density on a bond between two like atoms of a non-metal or metalloid to those atoms.", "Electrons between the atoms, as in an electride, count as an atom's unless the density has a maximum there."], "structure": {"cell": {"a": 9.538, "b": 5.514, "c": 13.143, "beta": 104.01}, "sites": [["Ti", "8f", 0.0531, 0.0829, 0.9105], ["Nb", "8f", 0.1144, 0.4156, 0.0932], ["Nb", "8f", 0.2195, 0.417, 0.4068], ["Ge", "4e", 0, 0.5988, 0.25], ["Ge", "8f", 0.1592, 0.076, 0.2501], ["C", "4c", 0.25, 0.25, 0], ["C", "8f", 0.0816, 0.2449, 0.5]], "relaxed_in": "r²SCAN", "starting_structure": "a calculated one from the Open Quantum Materials Database"}, "values": {"mean_charges_e": {"Ti": 1.52, "Nb": 1.38, "Ge": -0.94, "C": -1.91}, "mean_basin_volumes_Å3": {"Ti": 9.2, "Nb": 13.1, "Ge": 20.3, "C": 12.0}}, "ground_state": {"method": "r²SCAN", "program": "our DFT code", "energy_above_hull_meV_per_atom": 23, "magnetic_order": "none"}, "run_times": {"this_property": ["Our DFT code, r²SCAN single point with Bader charges (24 atoms, 300 k-points): 31 s on 16 vCPUs (AMD EPYC)."]}}